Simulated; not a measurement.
{"formula": "Pr2Ni2Sn", "space_group": "Immm", "property": "surface energy and work function", "of": {"face": "(1 0 1)", "termination": "half a plane of Ni, with Pr at 1.16 Å beneath it as cut"}, "method": {"name": "r²SCAN on a slab", "program": "our DFT code", "known_error": "In our r²SCAN tests, work functions were 0.2 eV too low on average and up to 0.7 (37 faces of 16 crystals), and five elements' mean surface energies within 21% of measurement; compounds' are untested."}, "notes": ["The slab has no spin, so any moment that Ni would take up at the face is left out.", "The surface stress is rough: in our test on one face of a metal, it went from 0.8 to 1.9 N/m with the mesh and the thickness.", "The cut leaves half of one plane on each side, and a face that ends in a whole plane can have very different values.", "The cut breaks 21.5 Pr–Ni (3.05 to 3.09 Å), 7.2 Ni–Sn (2.74 Å), 7.2 Pr–Pr (3.70 Å) and 7.2 Pr–Sn (3.39 Å) bonds per nm², for the two new faces together.", "The slab is bare and stoichiometric. A learned potential (PET-OMat) chose its cut and starting positions, from which r²SCAN relaxed it. A reconstruction may have been missed, and no other thickness was tried.", "The values leave out spin–orbit coupling.", "The remaining notes are on the crystal's structure and ground state.", "Pr is calculated as trivalent, with its 4f electrons held in the core, so their moment and levels are left out. Its PAW file is pslibrary's, regenerated with an added f projector that was set by agreement with VASP.", "The ground state's values with spin–orbit coupling are our DFT code's without it, plus the changes that VASP finds in r²SCAN, since our DFT code can't add it with our PAW files that hold 4f electrons in the core."], "values": {"surface_energy_J_per_m2": 1.15, "work_function_eV": 3.45, "tensile_surface_stress_averaged_over_directions_N_per_m": 0.7, "outer_atoms_move_out_from_slab_middle_A": {"Ni": -0.41}}, "structure": {"cell": {"a": 4.351, "b": 5.735, "c": 8.731}, "sites": [["Pr", "4i", 0, 0, 0.2983], ["Ni", "4g", 0, 0.2895, 0], ["Sn", "2b", 0, 0.5, 0.5]], "relaxed_in": "r²SCAN", "starting_structure": "a calculated one from the Materials Project", "slab": {"atoms": 40, "thickness_A": 15.6, "surface_cell": {"a": 5.74, "b": 9.75, "gamma": 90.0}}}, "ground_state": {"method": "r²SCAN", "program": "our DFT code", "energy_above_hull_meV_per_atom": 48, "magnetic_order_without_4f_moments": "none"}, "notes_on_the_results": {"notes": ["Another cut of this face gives 1.29 J/m², as the mean of its two sides.", "Another cut of this face gives 1.25 J/m²."]}, "run_times": {"this_property": ["The learned potential PET-OMat, first guess at the structure, which DFT may not use (5 atoms): 9 s on 4 vCPUs (Intel Xeon).", "The learned potential PET-OMat, screening and relaxations of candidate slabs, 4 runs (at most 112 atoms): from 26 s (1 face) to 85 s (12 faces) on 16 vCPUs, summing to 2.9 min.", "Our DFT code, r²SCAN relaxation in a fixed cell, 6 runs (cell with vacuum): from 24 s (15 atoms, 81 k-points, 5 steps) to 67 s (30 atoms, 35 k-points, 5 steps) on 16 vCPUs (AMD EPYC), summing to 4.6 min.", "Our DFT code, r²SCAN single point, 9 runs: from 14 s (15 atoms, 169 k-points, cell with vacuum) to 91 s (40 atoms, 60 k-points, cell with vacuum) on 16 vCPUs (AMD EPYC), summing to 6.5 min.", "Our DFT code, r²SCAN single point, 2 runs (5 atoms): 36 s (1,700 k-points) and 72 s (1,950 k-points) on 4 vCPUs (AMD EPYC).", "Together these used 3.9 vCPU-hours.", "These runs were for 6 cuts of its faces together."]}}